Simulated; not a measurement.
{"formula": "Zr5Pb3", "space_group": "P6_3/mcm", "property": "electric field gradients and quadrupole couplings", "method": {"name": "r²SCAN", "program": "dft", "known_error": "In our tests on 74 crystals, 83 quadrupole couplings of various elements lay typically 10% from the measured ones, and within 25% four times in five, though small ones can be far off."}, "notes": ["The gradients are for atoms at rest. Vzz is the tensor's principal value of largest size. A coupling is the size of eQVzz/h, for the isotope's tabulated quadrupole moment Q (Stone, IAEA, INDC(NDS)-0833, 2021). A site's number counts its element's sites in the structure's order.", "Spin–orbit coupling is left out, which can move the gradients at and beside Pb. In our tests it moved some heavy elements' by next to nothing, and Bi's in Bi₂Se₃ by over half.", "We haven't compared a gradient at Pb with measurement, so the known error doesn't cover it."], "caution": "Some of these results are doubtful; see the notes after them.", "structure": {"cell": {"a": 8.626, "c": 5.863}, "sites": [["Zr", "4d", "1/3", "2/3", 0], ["Zr", "6g", 0.2478, 0, 0.25], ["Pb", "6g", 0.6099, 0, 0.25]], "relaxed_in": "r²SCAN", "starting_structure": "a measured one from the Crystallography Open Database"}, "values": {"sites": {"Zr1": {"Vzz_1e21_V_per_m2": -1.2, "asymmetry": 0.0, "Vzz_axis": "along c (towards a neighbouring Zr)", "isotope": "91Zr", "quadrupole_coupling_size_MHz": 5.12, "highest_NQR_line_MHz": 1.53}, "Zr2": {"Vzz_1e21_V_per_m2": -5.32, "asymmetry": 0.26, "Vzz_axis": "at right angles to c (towards a neighbouring Pb)", "isotope": "91Zr", "quadrupole_coupling_size_MHz": 22.7, "highest_NQR_line_MHz": 6.71}, "Pb": {"Vzz_1e21_V_per_m2": 22.8, "asymmetry": 0.85}}}, "ground_state": {"method": "r²SCAN", "program": "dft", "energy_above_hull_meV_per_atom": 0, "magnetic_order": "none"}, "notes_on_the_results": {"notes": ["At Zr1, a coarser mesh of k-points changes the gradient by 20%.", "At Pb, a coarser mesh of k-points may change the gradient by up to a quarter, or by 0.04 × 10²¹ V/m² where it is small.", "Where the asymmetry is near 1, Vzz's sign and axis say little."]}, "run_times": {"this_property": ["r²SCAN single point with electric field gradients (16 atoms, 704 k-points): 16 s on 16 vCPUs (AMD EPYC).", "r²SCAN single point with electric field gradients (16 atoms, 324 k-points): 34 s on 4 vCPUs (AMD EPYC).", "Together these used 6.5 vCPU-minutes."]}}